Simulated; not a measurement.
{"material": "Sb(0001) on GeO₂(0001) (quartz structure)", "family": "metal films on oxides and halides", "design": {"metal": "Sb(0001)", "substrate": "GeO2(0001)"}, "interface": "Sb(0001) on GeO₂(0001) (quartz structure)", "metal_structure": "α-arsenic", "model": "A clean film on a clean face, at 0 K. It is strained to a common cell with at least six of its atoms to a layer, and never to a smaller one or a multiple of that, even where the two lattices match, so it usually meets the face at many different sites. The work of adhesion is the work to part them, or twice the metal's surface energy if that is less. The contact angle follows from it by the Young–Dupré equation.", "method": "r²SCAN+rVV10 with PAW at 450 eV, in the DFT code. The learned potential PET-MAD searched for the face's reconstruction and the film's placing, and DFT relaxed the lowest that it found, with the ceramic's lower half held and the film's outer layers rigid. There is no dipole correction. Each material's crystal and surface energy, and an insulator's band edges, were calculated once beforehand, and aren't among this design's timed runs.", "check_against_measurements": {"summary": "The work of adhesion was compared with published wetting, mostly read at second hand (Harding 1970, Ogino 1973, Li 1992, Gladkikh 2015, and others). Nearly all is of liquid drops, whose works were divided by 0.78, the median ratio of the liquids' measured tensions to the calculated surface energies. On 46 pairs, changes were 0.73 J/m² off, against 0.84 for predicting none, but changes of substrate alone were no better than predicting none, and Fe, Co and Ni on silica came out about 1 J/m² too low. So the least change is supported only for a change of metal. A single contact angle, fitted to all pairs, does better, at 0.60. Pairs that reacted in the laboratory were left out, though some are allowed here, such as Ti on MgO. The angle was not scored, and the height and the barrier are unchecked. Three pairs that were found later, on Y₂O₃ and BaTiO₃, were missed by 0.4 to 0.6 J/m², and leave those figures nearly as they are. Only 16 of the listed crystals were compared, so the rest are unchecked, as are films of Sb, Bi and compounds.", "properties": {"work of adhesion": {"bar": "missed, with an error in a change of 0.73 J/m² where at most 0.45 was allowed, and 73% of signs right where 80% were needed", "least_change_taken_as_resolved": "0.8 J/m²"}}, "failed": {"a work of adhesion's change between two substrates": "an error in a change of 0.68 J/m², against a bar of 0.45 and 0.60 for predicting no change"}}, "warnings": ["A barrier below about 1 eV may be no barrier at all, since r²SCAN's Fermi level stops near its own conduction edge, which lies up to 0.8 eV below HSE06's."], "work_of_adhesion_J_per_m2": 0.23, "work_to_part_J_per_m2": 0.23, "work_to_part_before_sides_relax_J_per_m2": 0.23, "work_to_part_by_PET_MAD_J_per_m2": 0.17, "given_back_as_sides_relax_J_per_m2": {"film": 0.0, "ceramic": 0.0}, "contact_angle_degrees": 105, "metal_surface_energy_J_per_m2": 0.3, "ceramic_surface_energy_mean_of_both_faces_J_per_m2": 1.03, "in_the_top_angstrom_of_a_cell_of_the_bare_face": "3 O and 2 Ge", "area_angstrom2": 147.0, "film_principal_strains": [0.0034, 0.0034], "angle_as_laid_between_film_shortest_in_plane_bond_and_face_shortest_repeat_degrees": 19.1, "k_mesh": [2, 2, 1], "electron_barrier_with_HSE06_edges_eV": 0.3, "ceramic_HSE06_gap_on_its_mesh_eV": 5.49, "barrier_range_over_the_middle_atoms_eV": 0.17, "barrier_definition": "The bulk's HSE06 conduction edge, lined up on the electrostatic potential at the slab's middle atoms, less the slab's r²SCAN+rVV10 Fermi level. The range is the span of those atoms' line-ups. That span is between single sites of a thin, relaxed slab, and isn't the mean's error. In 173 test designs the innermost atoms alone moved the mean by at most about 0.25 eV.", "bulk_HSE06_and_r2SCAN_edges_seconds_on_16_CPUs": 22, "crystals": ["Sb is indexed in R-3m, with a = 4.328 Å, c = 11.344 Å, as DFT relaxed it. It started from the Crystallography Open Database's entry 9009655, which PET-MAD relaxed first."], "structure_relaxed_by_PET_MAD": {"cell_angstrom": [[2.462, -12.792, 0.0], [12.309, -4.264, 0.0], [0.0, 0.0, 37.921]], "elements": ["O", "O", "O", "O", "O", "O", "O", "Ge", "Ge", "Ge", "Ge", "Ge", "Ge", "Ge", "O", "O", "O", "O", "O", "O", "O", "O", "O", "O", "O", "O", "O", "O", "Ge", "Ge", "Ge", "Ge", "Ge", "Ge", "Ge", "O", "O", "O", "O", "O", "O", "O", "O", "O", "O", "O", "O", "O", "O", "Ge", "Ge", "Ge", "Ge", "Ge", "Ge", "Ge", "O", "O", "O", "O", "O", "O", "O", "O", "O", "O", "O", "O", "O", "O", "Ge", "Ge", "Ge", "Ge", "Ge", "Ge", "Ge", "O", "O", "O", "O", "O", "O", "O", "O", "O", "O", "O", "O", "O", "O", "Ge", "Ge", "Ge", "Ge", "Ge", "Ge", "Ge", "O", "O", "O", "O", "O", "O", "O", "O", "O", "O", "O", "O", "O", "O", "Ge", "Ge", "Ge", "Ge", "Ge", "Ge", "Ge", "O", "O", "O", "O", "O", "O", "O", "O", "O", "O", "O", "O", "O", "O", "Ge", "Ge", "Ge", "Ge", "Ge", "Ge", "Ge", "O", "O", "O", "O", "O", "O", "O", "O", "O", "O", "O", "O", "O", "O", "Ge", "Ge", "Ge", "Ge", "Ge", "Ge", "Ge", "O", "O", "O", "O", "O", "O", "O", "O", "O", "O", "O", "O", "O", "O", "Ge", "Ge", "Ge", "Ge", "Ge", "Ge", "Ge", "O", "O", "O", "O", "O", "O", "O", "Sb", "Sb", "Sb", "Sb", "Sb", "Sb", "Sb", "Sb", "Sb", "Sb", "Sb", "Sb", "Sb", "Sb", "Sb", "Sb", "Sb", "Sb", "Sb", "Sb", "Sb", "Sb", "Sb", "Sb", "Sb", "Sb", "Sb", "Sb", "Sb", "Sb", "Sb", "Sb", "Sb", "Sb", "Sb", "Sb", "Sb", "Sb", "Sb", "Sb", "Sb", "Sb", "Sb", "Sb", "Sb", "Sb", "Sb", "Sb", "Sb", "Sb", "Sb", "Sb", "Sb", "Sb"], "positions_angstrom": [[10.344, -14.812, 5.597], [2.959, -2.02, 5.597], [7.882, -10.548, 5.597], [2.959, -10.548, 5.597], [5.421, -6.284, 5.597], [12.806, -10.548, 5.597], [10.344, -6.284, 5.597], [11.124, -13.364, 6.151], [6.2, -13.364, 6.151], [8.662, -9.1, 6.151], [3.739, -9.1, 6.151], [6.2, -4.836, 6.151], [1.277, -4.836, 6.151], [11.124, -4.836, 6.151], [7.855, -13.357, 5.665], [0.469, -0.565, 5.665], [5.393, -9.093, 5.665], [12.779, -13.357, 5.665], [2.931, -4.829, 5.665], [10.317, -9.093, 5.665], [7.855, -4.829, 5.665], [10.274, -12.003, 5.5], [5.35, -12.003, 5.5], [7.812, -7.739, 5.5], [2.889, -7.739, 5.5], [5.35, -3.475, 5.5], [12.736, -7.739, 5.5], [12.736, -16.267, 5.5], [8.692, -11.94, 6.218], [3.769, -11.94, 6.218], [6.23, -7.676, 6.218], [13.616, -11.94, 6.218], [3.769, -3.412, 6.218], [11.154, -7.676, 6.218], [8.692, -3.412, 6.218], [8.645, -9.071, 7.902], [3.721, -9.071, 7.902], [6.183, -4.806, 7.902], [1.259, -4.806, 7.902], [6.183, -13.335, 7.902], [11.107, -4.806, 7.902], [11.107, -13.335, 7.902], [8.752, -11.855, 7.98], [3.828, -11.855, 7.98], [6.29, -7.591, 7.98], [13.676, -11.855, 7.98], [3.828, -3.327, 7.98], [11.214, -7.591, 7.98], [8.752, -3.327, 7.98], [9.743, -12.954, 8.916], [4.819, -12.954, 8.916], [7.281, -8.69, 8.916], [2.357, -8.69, 8.916], [4.819, -4.426, 8.916], [12.205, -8.69, 8.916], [9.743, -4.426, 8.916], [6.236, -10.022, 9.336], [13.621, -14.286, 9.336], [3.774, -5.758, 9.336], [11.159, -10.022, 9.336], [1.312, -1.494, 9.336], [8.697, -5.758, 9.336], [8.697, -14.286, 9.336], [10.436, -12.447, 10.434], [5.512, -12.447, 10.434], [7.974, -8.183, 10.434], [3.05, -8.183, 10.434], [5.512, -3.919, 10.434], [12.898, -8.183, 10.434], [10.436, -3.919, 10.434], [11.203, -10.935, 10.822], [6.279, -10.935, 10.822], [8.741, -6.671, 10.822], [3.818, -6.671, 10.822], [6.279, -2.407, 10.822], [1.356, -2.407, 10.822], [13.665, -15.199, 10.822], [7.94, -11.151, 11.302], [3.016, -11.151, 11.302], [5.478, -6.887, 11.302], [12.864, -11.151, 11.302], [3.016, -2.623, 11.302], [10.402, -6.887, 11.302], [10.402, -15.415, 11.302], [10.402, -10.2, 12.193], [5.478, -10.2, 12.193], [7.94, -5.936, 12.193], [3.016, -5.936, 12.193], [7.94, -14.464, 12.193], [0.554, -1.672, 12.193], [12.864, -14.464, 12.193], [8.747, -10.434, 12.684], [3.823, -10.434, 12.684], [6.285, -6.17, 12.684], [1.361, -6.17, 12.684], [3.823, -1.906, 12.684], [11.209, -6.17, 12.684], [11.209, -14.698, 12.684], [8.2, -8.877, 13.254], [3.278, -8.875, 13.253], [5.745, -4.611, 13.257], [13.122, -8.874, 13.241], [5.747, -13.138, 13.256], [10.662, -4.609, 13.24], [10.651, -13.144, 13.249], [8.549, -11.496, 14.073], [3.635, -11.494, 14.076], [6.094, -7.231, 14.074], [13.476, -11.491, 14.075], [3.634, -2.967, 14.074], [11.021, -7.223, 14.079], [8.556, -2.966, 14.076], [9.572, -12.807, 14.575], [4.67, -12.794, 14.584], [7.122, -8.536, 14.581], [2.196, -8.533, 14.576], [4.666, -4.268, 14.582], [12.046, -8.537, 14.569], [9.588, -4.274, 14.571], [6.202, -9.957, 15.011], [13.579, -14.22, 14.988], [3.739, -5.691, 14.994], [11.111, -9.955, 14.978], [1.294, -1.432, 14.996], [8.679, -5.706, 14.99], [8.644, -14.222, 15.011], [10.341, -12.373, 16.09], [5.418, -12.356, 16.111], [7.883, -8.102, 16.102], [2.945, -8.096, 16.101], [5.416, -3.835, 16.109], [12.817, -8.115, 16.087], [10.358, -3.848, 16.088], [10.988, -10.807, 16.479], [6.068, -10.794, 16.522], [8.536, -6.54, 16.501], [3.592, -6.53, 16.5], [6.058, -2.27, 16.52], [1.148, -2.285, 16.495], [13.462, -15.074, 16.488], [7.49, -11.119, 17.508], [2.593, -11.104, 17.455], [5.016, -6.856, 17.479], [12.432, -11.124, 17.433], [2.564, -2.595, 17.492], [9.945, -6.866, 17.505], [7.487, -2.569, 17.504], [9.979, -9.829, 17.527], [5.079, -9.795, 17.567], [7.527, -5.533, 17.52], [2.596, -5.53, 17.54], [7.509, -14.087, 17.569], [12.423, -5.575, 17.518], [12.446, -14.114, 17.54], [7.455, -11.244, 19.25], [2.534, -11.236, 19.196], [4.974, -6.987, 19.22], [12.39, -11.258, 19.174], [2.508, -2.708, 19.234], [9.895, -6.988, 19.248], [7.44, -2.71, 19.245], [6.596, -9.936, 20.022], [13.982, -14.193, 19.97], [4.13, -5.661, 19.975], [11.542, -9.934, 19.93], [1.643, -1.378, 19.956], [9.024, -5.675, 19.992], [9.036, -14.203, 20.022], [6.665, -12.677, 19.843], [11.564, -4.136, 19.764], [4.209, -8.42, 19.847], [11.585, -12.682, 19.768], [1.736, -4.149, 19.835], [9.14, -8.441, 19.836], [6.647, -4.157, 19.802], [7.455, -14.115, 19.305], [12.366, -5.579, 19.252], [5.017, -9.849, 19.303], [12.39, -14.131, 19.275], [2.542, -5.573, 19.276], [9.942, -9.863, 19.262], [7.453, -5.584, 19.253], [4.136, -11.246, 19.849], [11.506, -15.495, 19.895], [1.683, -6.981, 19.829], [9.071, -11.241, 19.869], [11.502, -6.948, 19.89], [6.595, -6.983, 19.825], [4.106, -2.695, 19.9], [21.045, -20.421, 23.226], [16.959, -19.017, 23.247], [25.152, -21.849, 23.212], [20.229, -16.17, 23.241], [16.124, -14.733, 23.239], [24.34, -17.588, 23.247], [21.881, -24.701, 23.223], [17.766, -23.279, 23.245], [25.975, -26.1, 23.23], [19.417, -18.534, 24.74], [15.302, -17.111, 24.716], [23.511, -19.96, 24.718], [18.593, -14.268, 24.727], [14.486, -12.849, 24.741], [22.695, -15.681, 24.722], [20.24, -22.799, 24.716], [16.127, -21.38, 24.736], [24.334, -24.207, 24.724], [22.697, -22.33, 27.129], [18.594, -20.908, 27.129], [14.491, -19.487, 27.129], [21.876, -18.066, 27.129], [17.773, -16.644, 27.129], [13.67, -15.223, 27.129], [21.056, -13.801, 27.129], [16.952, -12.38, 27.129], [12.849, -10.959, 27.129], [21.056, -20.434, 28.64], [16.952, -19.013, 28.64], [25.159, -21.856, 28.64], [20.235, -16.17, 28.64], [16.132, -14.749, 28.64], [24.338, -17.592, 28.64], [21.876, -24.698, 28.64], [17.773, -23.277, 28.64], [25.979, -26.12, 28.64], [19.414, -18.539, 30.911], [15.311, -17.118, 30.911], [23.518, -19.961, 30.911], [18.594, -14.275, 30.911], [14.491, -12.854, 30.911], [22.697, -15.696, 30.911], [20.235, -22.803, 30.911], [16.132, -21.382, 30.911], [24.338, -24.225, 30.911], [22.697, -22.33, 32.421], [18.594, -20.908, 32.421], [14.491, -19.487, 32.421], [21.876, -18.066, 32.421], [17.773, -16.644, 32.421], [13.67, -15.223, 32.421], [21.056, -13.801, 32.421], [16.952, -12.38, 32.421], [12.849, -10.959, 32.421]]}, "structure_relaxed_by_DFT": {"cell_angstrom": [[2.462, -12.792, 0.0], [12.309, -4.264, 0.0], [0.0, 0.0, 37.921]], "elements": ["O", "O", "O", "O", "O", "O", "O", "Ge", "Ge", "Ge", "Ge", "Ge", "Ge", "Ge", "O", "O", "O", "O", "O", "O", "O", "O", "O", "O", "O", "O", "O", "O", "Ge", "Ge", "Ge", "Ge", "Ge", "Ge", "Ge", "O", "O", "O", "O", "O", "O", "O", "O", "O", "O", "O", "O", "O", "O", "Ge", "Ge", "Ge", "Ge", "Ge", "Ge", "Ge", "O", "O", "O", "O", "O", "O", "O", "O", "O", "O", "O", "O", "O", "O", "Ge", "Ge", "Ge", "Ge", "Ge", "Ge", "Ge", "O", "O", "O", "O", "O", "O", "O", "O", "O", "O", "O", "O", "O", "O", "Ge", "Ge", "Ge", "Ge", "Ge", "Ge", "Ge", "O", "O", "O", "O", "O", "O", "O", "O", "O", "O", "O", "O", "O", "O", "Ge", "Ge", "Ge", "Ge", "Ge", "Ge", "Ge", "O", "O", "O", "O", "O", "O", "O", "O", "O", "O", "O", "O", "O", "O", "Ge", "Ge", "Ge", "Ge", "Ge", "Ge", "Ge", "O", "O", "O", "O", "O", "O", "O", "O", "O", "O", "O", "O", "O", "O", "Ge", "Ge", "Ge", "Ge", "Ge", "Ge", "Ge", "O", "O", "O", "O", "O", "O", "O", "O", "O", "O", "O", "O", "O", "O", "Ge", "Ge", "Ge", "Ge", "Ge", "Ge", "Ge", "O", "O", "O", "O", "O", "O", "O", "Sb", "Sb", "Sb", "Sb", "Sb", "Sb", "Sb", "Sb", "Sb", "Sb", "Sb", "Sb", "Sb", "Sb", "Sb", "Sb", "Sb", "Sb", "Sb", "Sb", "Sb", "Sb", "Sb", "Sb", "Sb", "Sb", "Sb", "Sb", "Sb", "Sb", "Sb", "Sb", "Sb", "Sb", "Sb", "Sb", "Sb", "Sb", "Sb", "Sb", "Sb", "Sb", "Sb", "Sb", "Sb", "Sb", "Sb", "Sb", "Sb", "Sb", "Sb", "Sb", "Sb", "Sb"], "positions_angstrom": [[10.344, -14.812, 5.597], [2.959, -2.02, 5.597], [7.882, -10.548, 5.597], [2.959, -10.548, 5.597], [5.421, -6.284, 5.597], [12.806, -10.548, 5.597], [10.344, -6.284, 5.597], [11.124, -13.364, 6.151], [6.2, -13.364, 6.151], [8.662, -9.1, 6.151], [3.739, -9.1, 6.151], [6.2, -4.836, 6.151], [1.277, -4.836, 6.151], [11.124, -4.836, 6.151], [7.855, -13.357, 5.665], [0.469, -0.565, 5.665], [5.393, -9.093, 5.665], [12.779, -13.357, 5.665], [2.931, -4.829, 5.665], [10.317, -9.093, 5.665], [7.855, -4.829, 5.665], [10.274, -12.003, 5.5], [5.35, -12.003, 5.5], [7.812, -7.739, 5.5], [2.889, -7.739, 5.5], [5.35, -3.475, 5.5], [12.736, -7.739, 5.5], [12.736, -16.267, 5.5], [8.692, -11.94, 6.218], [3.769, -11.94, 6.218], [6.23, -7.676, 6.218], [13.616, -11.94, 6.218], [3.769, -3.412, 6.218], [11.154, -7.676, 6.218], [8.692, -3.412, 6.218], [8.645, -9.071, 7.902], [3.721, -9.071, 7.902], [6.183, -4.806, 7.902], [1.259, -4.806, 7.902], [6.183, -13.335, 7.902], [11.107, -4.806, 7.902], [11.107, -13.335, 7.902], [8.752, -11.855, 7.98], [3.828, -11.855, 7.98], [6.29, -7.591, 7.98], [13.676, -11.855, 7.98], [3.828, -3.327, 7.98], [11.214, -7.591, 7.98], [8.752, -3.327, 7.98], [9.743, -12.954, 8.916], [4.819, -12.954, 8.916], [7.281, -8.69, 8.916], [2.357, -8.69, 8.916], [4.819, -4.426, 8.916], [12.205, -8.69, 8.916], [9.743, -4.426, 8.916], [6.236, -10.022, 9.336], [13.621, -14.286, 9.336], [3.774, -5.758, 9.336], [11.159, -10.022, 9.336], [1.312, -1.494, 9.336], [8.697, -5.758, 9.336], [8.697, -14.286, 9.336], [10.436, -12.447, 10.434], [5.512, -12.447, 10.434], [7.974, -8.183, 10.434], [3.05, -8.183, 10.434], [5.512, -3.919, 10.434], [12.898, -8.183, 10.434], [10.436, -3.919, 10.434], [11.203, -10.935, 10.822], [6.279, -10.935, 10.822], [8.741, -6.671, 10.822], [3.818, -6.671, 10.822], [6.279, -2.407, 10.822], [1.356, -2.407, 10.822], [13.665, -15.199, 10.822], [7.94, -11.151, 11.302], [3.016, -11.151, 11.302], [5.478, -6.887, 11.302], [12.864, -11.151, 11.302], [3.016, -2.623, 11.302], [10.402, -6.887, 11.302], [10.402, -15.415, 11.302], [10.402, -10.2, 12.193], [5.478, -10.2, 12.193], [7.94, -5.936, 12.193], [3.016, -5.936, 12.193], [7.94, -14.464, 12.193], [0.554, -1.672, 12.193], [12.864, -14.464, 12.193], [8.747, -10.434, 12.684], [3.823, -10.434, 12.684], [6.285, -6.17, 12.684], [1.361, -6.17, 12.684], [3.823, -1.906, 12.684], [11.209, -6.17, 12.684], [11.209, -14.698, 12.684], [8.19, -8.879, 13.243], [3.267, -8.877, 13.243], [5.732, -4.614, 13.244], [13.116, -8.873, 13.226], [5.742, -13.137, 13.245], [10.655, -4.61, 13.23], [10.643, -13.145, 13.234], [8.534, -11.51, 14.054], [3.62, -11.508, 14.057], [6.078, -7.242, 14.058], [13.459, -11.504, 14.056], [3.62, -2.978, 14.057], [11.006, -7.236, 14.06], [8.542, -2.979, 14.058], [9.554, -12.823, 14.566], [4.657, -12.806, 14.58], [7.104, -8.548, 14.576], [2.177, -8.546, 14.572], [4.646, -4.283, 14.576], [12.031, -8.551, 14.559], [9.572, -4.287, 14.565], [6.181, -9.969, 14.988], [13.555, -14.23, 14.968], [3.708, -5.699, 14.972], [11.098, -9.973, 14.943], [1.285, -1.45, 14.968], [8.661, -5.719, 14.964], [8.634, -14.243, 14.982], [10.337, -12.385, 16.061], [5.414, -12.362, 16.089], [7.88, -8.11, 16.076], [2.937, -8.102, 16.078], [5.417, -3.85, 16.081], [12.815, -8.127, 16.058], [10.353, -3.856, 16.064], [10.99, -10.818, 16.46], [6.065, -10.798, 16.517], [8.532, -6.546, 16.491], [3.58, -6.533, 16.495], [6.059, -2.284, 16.509], [1.148, -2.296, 16.483], [13.454, -15.081, 16.483], [7.498, -11.124, 17.473], [2.601, -11.112, 17.414], [5.021, -6.867, 17.434], [12.447, -11.145, 17.378], [2.567, -2.616, 17.459], [9.949, -6.876, 17.468], [7.493, -2.588, 17.469], [9.983, -9.834, 17.486], [5.076, -9.797, 17.546], [7.52, -5.538, 17.49], [2.587, -5.537, 17.525], [7.5, -14.098, 17.53], [12.414, -5.581, 17.476], [12.436, -14.131, 17.527], [7.462, -11.237, 19.229], [2.541, -11.226, 19.167], [4.985, -6.982, 19.186], [12.404, -11.251, 19.131], [2.511, -2.702, 19.216], [9.899, -6.984, 19.223], [7.443, -2.7, 19.225], [6.612, -9.917, 19.986], [14.0, -14.173, 19.929], [4.161, -5.636, 19.922], [11.567, -9.908, 19.86], [1.653, -1.349, 19.893], [9.041, -5.653, 19.945], [9.05, -14.166, 19.957], [6.64, -12.669, 19.775], [11.547, -4.126, 19.698], [4.198, -8.41, 19.795], [11.569, -12.665, 19.704], [1.728, -4.142, 19.801], [9.124, -8.439, 19.772], [6.634, -4.148, 19.752], [7.455, -14.106, 19.276], [12.364, -5.57, 19.22], [5.022, -9.844, 19.295], [12.393, -14.122, 19.275], [2.552, -5.567, 19.276], [9.952, -9.857, 19.232], [7.458, -5.574, 19.235], [4.151, -11.263, 19.792], [11.51, -15.497, 19.866], [1.697, -6.995, 19.78], [9.09, -11.252, 19.806], [11.517, -6.958, 19.832], [6.611, -6.992, 19.77], [4.12, -2.702, 19.847], [21.056, -20.435, 23.256], [16.966, -19.022, 23.274], [25.169, -21.855, 23.237], [20.244, -16.175, 23.268], [16.14, -14.742, 23.271], [24.347, -17.594, 23.264], [21.889, -24.704, 23.245], [17.768, -23.282, 23.271], [25.984, -26.111, 23.264], [19.423, -18.54, 24.783], [15.315, -17.118, 24.77], [23.523, -19.966, 24.765], [18.605, -14.273, 24.776], [14.492, -12.857, 24.781], [22.706, -15.694, 24.778], [20.242, -22.807, 24.764], [16.134, -21.384, 24.786], [24.343, -24.213, 24.77], [22.693, -22.323, 27.096], [18.59, -20.901, 27.096], [14.486, -19.48, 27.096], [21.872, -18.059, 27.096], [17.769, -16.637, 27.096], [13.666, -15.216, 27.096], [21.051, -13.795, 27.096], [16.948, -12.373, 27.096], [12.845, -10.952, 27.096], [21.051, -20.428, 28.606], [16.948, -19.006, 28.606], [25.154, -21.849, 28.606], [20.231, -16.164, 28.606], [16.128, -14.742, 28.606], [24.334, -17.585, 28.606], [21.872, -24.692, 28.606], [17.769, -23.27, 28.606], [25.975, -26.113, 28.606], [19.41, -18.532, 30.877], [15.307, -17.111, 30.877], [23.513, -19.954, 30.877], [18.59, -14.268, 30.877], [14.486, -12.847, 30.877], [22.693, -15.69, 30.877], [20.231, -22.796, 30.877], [16.128, -21.375, 30.877], [24.334, -24.218, 30.877], [22.693, -22.323, 32.387], [18.59, -20.901, 32.387], [14.486, -19.48, 32.387], [21.872, -18.059, 32.387], [17.769, -16.637, 32.387], [13.666, -15.216, 32.387], [21.051, -13.795, 32.387], [16.948, -12.373, 32.387], [12.845, -10.952, 32.387]]}, "run_times": ["search of a film's placings with PET-MAD (243 atoms): 130 s on 16 vCPUs (AMD EPYC).", "r²SCAN+rVV10 relaxation of a slab (243 atoms): 218 s on 60 vCPUs (Intel Xeon).", "r²SCAN+rVV10 relaxation of a slab, 4 runs (54 to 189 atoms): 37 to 264 s each on 16 vCPUs (AMD EPYC).", "r²SCAN+rVV10 levels of a slab (243 atoms): 70 s on 60 vCPUs (AMD EPYC)."]}